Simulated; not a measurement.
{"formula": "Cs2KRhF6", "space_group": "Fm-3m", "property": "Bader charges", "method": {"name": "r²SCAN, with Bader's analysis of the density", "program": "our DFT code", "known_error": "In our tests on over 100 crystals, our DFT code's and VASP's mean charges of an element differed by 0.01 e in the median, and by about 0.3 e at most, in perchlorates, where our DFT code's match a calculation with all the electrons."}, "notes": ["A Bader charge is not an oxidation state: in a salt it's usually smaller, and in an alloy it also counts how the atoms share the space.", "Our own script averages the atoms' charges, and gives any maximum of the density on a bond between two like atoms of a non-metal or metalloid to those atoms.", "The remaining notes are on the crystal's structure and ground state.", "In our tests on compounds of Rh, Ir, Pd, Pt or Au with oxygen or a halogen, the gap in r²SCAN was typically 30 to 50% narrower than HSE06's, which may itself be too wide."], "structure": {"cell": {"a": 9.062}, "sites": [["Cs", "8c", 0.25, 0.25, 0.25], ["K", "4a", 0, 0, 0], ["Rh", "4b", 0.5, 0.5, 0.5], ["F", "24e", 0.2804, 0, 0]], "relaxed_in": "r²SCAN", "starting_structure": "a calculated one from the Materials Project"}, "values": {"mean_charges_e": {"Cs": 0.92, "K": 0.89, "Rh": 1.65, "F": -0.73}, "mean_basin_volumes_Å3": {"Cs": 33.7, "K": 17.6, "Rh": 11.7, "F": 14.9}}, "ground_state": {"method": "r²SCAN", "program": "our DFT code", "energy_above_hull_meV_per_atom": 0, "magnetic_order": "none"}, "run_times": {"this_property": ["Our DFT code, r²SCAN single point with Bader charges (10 atoms, 6×6×6 k-mesh): 8 s on 4 vCPUs (AMD EPYC)."]}}